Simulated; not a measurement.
{"formula": "ZnAlSb2", "space_group": "I-42d", "property": "optical response and colour of a metal", "method": {"name": "r²SCAN+rVV10", "program": "dft", "known_error": "In our tests on 21 metals, its reflectance near 633 nm missed the measured one by 4 percentage points in the median, but by 19 to 28 in copper, TiN and AuAl₂, and in an earlier test by 38 in VN."}, "notes": ["The spectrum is that of independent particles, without local fields or spin–orbit coupling. The free electrons' damping isn't calculated, but taken as 0.1 eV. The transitions between bands are smeared by 0.1 eV, and their lifetimes, which would smooth peaks and dips, are left out.", "A reflectance is a flat surface's at normal incidence, and the colour is that of its mirror reflection in daylight. They and ε are means over polarisations. The film is free-standing and has that mean ε, and the sunlight is AM1.5G. The sphere is far smaller than the wavelength, and a value for a range is a mean over photon energy. The dip is the lowest clear local minimum from 390 to 750 nm, and its place is only rough.", "The lowest plasmon is taken as the first energy at which ε₁ rises through zero with an ε₂ under 2, or under 5 if that zero is sharp. The strongest peak of energy loss can lie far higher."], "values": {"unscreened_plasma_energy_of_free_electrons_eV": 4.21, "least_unscreened_plasma_energy_over_polarisations_eV": 4.05, "polarisation_of_plasmon_and_onset": "none, as they are those of the mean ε", "lowest_plasmon_eV": 1.84, "interband_onset_eV": null, "width_of_clear_window_above_plasmon_eV": 0.0, "reflectance_percent": {"450 nm": 28, "550 nm": 14, "633 nm": 11, "650 nm": 14}, "permittivity_at_633_nm": {"ε1": 1.4, "ε2": 1.8}, "dip_in_reflectance": {"wavelength_nm": 610, "reflectance_percent": 10}, "interband_ε2": {"0.5 eV": 20, "0.75 eV": 15, "1 eV": 12, "1.25 eV": 5.8, "1.5 eV": 3.7, "2 eV": 1.5, "3 eV": 4.4, "5 eV": 11}, "colour_CIELAB": {"L*": 45, "a*": 2, "b*": -25, "C*": 25}, "sunlight_absorbed_by_an_opaque_piece_percent": 54, "daylight_through_a_10_nm_film_percent": 83, "width_of_hyperbolic_range_eV": 0.0, "absorption_of_a_small_sphere_in_water_um2_per_um3": {"400 to 700 nm": 8.3, "700 to 1350 nm": 22}, "mean_interband_ε2_from_800_to_2500_nm": 11}, "structure": {"cell": {"a": 6.143, "c": 11.993}, "sites": [["Zn", "4a", 0, 0, 0], ["Al", "4b", 0, 0, 0.5], ["Sb", "8d", 0.2436, 0.25, 0.125]], "relaxed_in": "r²SCAN+rVV10", "starting_structure": "a calculated one from the Alexandria database"}, "ground_state": {"method": "r²SCAN+rVV10", "program": "dft", "energy_above_hull_meV_per_atom": 108, "magnetic_order": "none"}, "notes_on_the_results": {"notes": ["The free electrons' plasma energy is 4.21 eV (4.1 across c and 4.5 along c). With the transitions between bands, the lowest plasmon lies at 1.84 eV, where the mean ε₁ rises through zero and ε₂, with the free electrons' part, is 2.2. With such a loss a zero counts only if its width is under a fifth of its energy, and this one's width is 0.35 eV. By axis, the lowest plasmons are: 1.79 eV across c and 1.92 eV along c.", "Up to 8 eV, the mean ε₂ of the transitions between bands has a local peak of 27 at 4.0 eV. It is already over 1 at 0.3 eV, the lowest energy that is looked at, so no onset is given. It is over 1 at the plasmon, so no clear window, in which it would stay under 1, opens there.", "At 633 nm, depending on the polarisation, it reflects 9% across c and 15% along c, a contrast of 7 points by the unrounded values.", "Between 0.5 and 5 eV, a small sphere of it in water absorbs with its most prominent peak at 1.62 eV, where its cross-section for each volume is 49 μm² per μm³ and ε is −2.4 + 2.9i for the polarisation that absorbs most. The sphere's plasmon needs ε₁ near −3.5 and a small ε₂.", "From 1.80 eV to 1.92 eV, ε₁ is negative for one polarisation and positive for another. But to count as hyperbolic it has to be larger in size than ε₂ in both, and no such range is 0.05 eV wide. Within that stretch it comes nearest at 1.85 eV, where ε is 0.72 + 2.0i across c and −0.91 + 2.5i along c."]}, "run_times": {"this_property": ["r²SCAN+rVV10 single point with independent-particle optics (8 atoms, 245 k-points, 108 bands, k·p interpolation between the k-points): 70 s on 4 vCPUs (Intel Xeon)."]}}